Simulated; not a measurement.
{"formula": "C14H13BrN2OS", "space_group": "P-1", "property": "electric field gradients and quadrupole couplings", "method": {"name": "r²SCAN+rVV10", "program": "dft", "known_error": "In our tests on 74 crystals, 83 quadrupole couplings of various elements lay typically 10% from the measured ones, and within 25% four times in five, though small ones can be far off."}, "notes": ["The gradients are for atoms at rest. Vzz is the tensor's principal value of largest size. A coupling is the size of eQVzz/h, for the isotope's tabulated quadrupole moment Q (Stone, IAEA, INDC(NDS)-0833, 2021). A site's number counts its element's sites in the structure's order.", "Our tests had no ²H, and no ¹⁴N in a molecule. Where water or a CH₃, NH₃ or NH₄ group turns, a measured coupling is an average, and can be far smaller.", "The remaining notes are on the crystal's structure and ground state.", "In a crystal of molecules, the gap in r²SCAN+rVV10 was typically 35 to 45% narrower than by G₀W₀ in our tests."], "caution": "Some of these results are doubtful; see the notes after them.", "structure": {"cell": {"a": 6.98, "b": 7.99, "c": 12.927, "alpha": 105.4, "beta": 91.68, "gamma": 103.27}, "sites": [["C", "2i", 0.0131, 0.3721, 0.1159], ["C", "2i", 0.0717, 0.4968, 0.2162], ["C", "2i", 0.1566, 0.3268, 0.0494], ["C", "2i", 0.2708, 0.5778, 0.2491], ["C", "2i", 0.2722, 0.8741, 0.6782], ["C", "2i", 0.2996, 1.0043, 0.3134], ["C", "2i", 0.3323, 0.7209, 0.3563], ["C", "2i", 0.3312, 0.2769, 0.5763], ["C", "2i", 0.3565, 0.4019, 0.0817], ["C", "2i", 0.3736, 0.0425, 0.6532], ["C", "2i", 0.3921, 0.1698, 0.281], ["C", "2i", 0.404, 0.8291, 0.7576], ["C", "2i", 0.4123, 0.529, 0.181], ["C", "2i", 0.4256, 0.8996, 0.3397], ["H", "2i", 0.0384, 0.4664, 0.7305], ["H", "2i", 0.1419, 0.6884, 0.9107], ["H", "2i", 0.1081, 0.1046, 0.6245], ["H", "2i", 0.1296, 0.8866, 0.7077], ["H", "2i", 0.2005, 0.7288, 0.3993], ["H", "2i", 0.2372, 0.765, 0.6028], ["H", "2i", 0.2883, 0.1834, 0.2207], ["H", "2i", 0.3354, 0.6975, 0.767], ["H", "2i", 0.4003, 0.2836, 0.3521], ["H", "2i", 0.4171, 0.9271, 0.8366], ["H", "2i", 0.4138, 0.5756, 0.4581], ["H", "2i", 0.4666, 0.3631, 0.0294], ["H", "2i", 0.4314, 0.4095, 0.7955], ["O", "2i", 0.1185, 0.9607, 0.3178], ["N", "2i", 0.2574, 0.1384, 0.6193], ["N", "2i", 0.4729, 0.6755, 0.424], ["S", "2i", 0.1777, 0.3749, 0.5245], ["Br", "2i", 0.0768, 0.1666, 0.9097]], "relaxed_in": "r²SCAN+rVV10", "starting_structure": "a measured one from the Crystallography Open Database"}, "values": {"sites": {"C1": {"Vzz_1e21_V_per_m2": 2.5, "asymmetry": 0.21}, "C2": {"Vzz_1e21_V_per_m2": 3.04, "asymmetry": 0.02}, "C3": {"Vzz_1e21_V_per_m2": -3.42, "asymmetry": 0.51}, "C4": {"Vzz_1e21_V_per_m2": 2.47, "asymmetry": 0.46}, "C5": {"Vzz_1e21_V_per_m2": 1.16, "asymmetry": 0.66}, "C6": {"Vzz_1e21_V_per_m2": 4.69, "asymmetry": 0.31}, "C7": {"Vzz_1e21_V_per_m2": 3.04, "asymmetry": 0.51}, "C8": {"Vzz_1e21_V_per_m2": 2.46, "asymmetry": 0.71}, "C9": {"Vzz_1e21_V_per_m2": 2.44, "asymmetry": 0.2}, "C10": {"Vzz_1e21_V_per_m2": -3.53, "asymmetry": 0.82}, "C11": {"Vzz_1e21_V_per_m2": -0.53, "asymmetry": 0.86}, "C12": {"Vzz_1e21_V_per_m2": -0.68, "asymmetry": 0.9}, "C13": {"Vzz_1e21_V_per_m2": 2.73, "asymmetry": 0.14}, "C14": {"Vzz_1e21_V_per_m2": -0.9, "asymmetry": 0.42}, "H1": {"Vzz_1e21_V_per_m2": 2.79, "asymmetry": 0.08, "isotope": "2H", "quadrupole_coupling_size_MHz": 0.193, "highest_NQR_line_MHz": 0.148}, "H2": {"Vzz_1e21_V_per_m2": 2.91, "asymmetry": 0.07, "isotope": "2H", "quadrupole_coupling_size_MHz": 0.201, "highest_NQR_line_MHz": 0.154}, "H3": {"Vzz_1e21_V_per_m2": 2.92, "asymmetry": 0.2, "isotope": "2H", "quadrupole_coupling_size_MHz": 0.202, "highest_NQR_line_MHz": 0.161}, "H4": {"Vzz_1e21_V_per_m2": 2.65, "asymmetry": 0.05, "isotope": "2H", "quadrupole_coupling_size_MHz": 0.183, "highest_NQR_line_MHz": 0.14}, "H5": {"Vzz_1e21_V_per_m2": 2.54, "asymmetry": 0.05, "isotope": "2H", "quadrupole_coupling_size_MHz": 0.175, "highest_NQR_line_MHz": 0.133}, "H6": {"Vzz_1e21_V_per_m2": 2.66, "asymmetry": 0.03, "isotope": "2H", "quadrupole_coupling_size_MHz": 0.184, "highest_NQR_line_MHz": 0.139}, "H7": {"Vzz_1e21_V_per_m2": 2.75, "asymmetry": 0.03, "isotope": "2H", "quadrupole_coupling_size_MHz": 0.19, "highest_NQR_line_MHz": 0.144}, "H8": {"Vzz_1e21_V_per_m2": 2.81, "asymmetry": 0.02, "isotope": "2H", "quadrupole_coupling_size_MHz": 0.194, "highest_NQR_line_MHz": 0.146}, "H9": {"Vzz_1e21_V_per_m2": 2.71, "asymmetry": 0.02, "isotope": "2H", "quadrupole_coupling_size_MHz": 0.187, "highest_NQR_line_MHz": 0.141}, "H10": {"Vzz_1e21_V_per_m2": 2.71, "asymmetry": 0.02, "isotope": "2H", "quadrupole_coupling_size_MHz": 0.187, "highest_NQR_line_MHz": 0.141}, "H11": {"Vzz_1e21_V_per_m2": 3.05, "asymmetry": 0.19, "isotope": "2H", "quadrupole_coupling_size_MHz": 0.211, "highest_NQR_line_MHz": 0.168}, "H12": {"Vzz_1e21_V_per_m2": 2.89, "asymmetry": 0.07, "isotope": "2H", "quadrupole_coupling_size_MHz": 0.199, "highest_NQR_line_MHz": 0.153}, "H13": {"Vzz_1e21_V_per_m2": 2.84, "asymmetry": 0.08, "isotope": "2H", "quadrupole_coupling_size_MHz": 0.196, "highest_NQR_line_MHz": 0.151}, "O": {"Vzz_1e21_V_per_m2": -16.4, "asymmetry": 0.05, "isotope": "17O", "quadrupole_coupling_size_MHz": 10.2, "highest_NQR_line_MHz": 3.05}, "N1": {"Vzz_1e21_V_per_m2": -6.31, "asymmetry": 0.54, "isotope": "14N", "quadrupole_coupling_size_MHz": 3.12, "highest_NQR_line_MHz": 2.76}, "N2": {"Vzz_1e21_V_per_m2": -7.46, "asymmetry": 0.37, "isotope": "14N", "quadrupole_coupling_size_MHz": 3.69, "highest_NQR_line_MHz": 3.1}, "S": {"Vzz_1e21_V_per_m2": 20.4, "asymmetry": 0.63, "isotope": "33S", "quadrupole_coupling_size_MHz": 34.3, "highest_NQR_line_MHz": 18.3}, "Br": {"Vzz_1e21_V_per_m2": 74.5, "asymmetry": 0.06, "Vzz_axis": "towards a neighbouring C", "isotope": "79Br", "quadrupole_coupling_size_MHz": 556, "highest_NQR_line_MHz": 278}}}, "ground_state": {"method": "r²SCAN+rVV10", "program": "dft", "energy_above_hull_meV_per_atom": 212, "magnetic_order": "none"}, "notes_on_the_results": {"notes": ["By Löwdin's projections, Br's p orbital along the axis of Vzz holds 1.19 electrons, and the two across it 1.95 each on average. These counts move charge from anions to cations, so they compare only between sites with like neighbours, and to about 0.03 electron. In our tests such counts followed large changes of a gradient, but not always those of about 10%.", "Where the asymmetry is near 1, Vzz's sign and axis say little.", "The remaining notes are on the crystal's structure and ground state.", "Its volume ends 6% smaller than in the measured structure from which it began. The calculation leaves out thermal and zero-point expansion."]}, "run_times": {"this_property": ["r²SCAN+rVV10 single point with electric field gradients (64 atoms, 72 k-points): 29 s on 16 vCPUs (AMD EPYC).", "r²SCAN+rVV10 single point (64 atoms, 72 k-points): 48 s on 16 vCPUs (AMD EPYC).", "Together these used 21 vCPU-minutes."]}}